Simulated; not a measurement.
{"material": "amorphous Mg₀.₆Ti₀.₄O₁.₄ on GaN", "family": "amorphous insulators on GaN and silicon carbide", "design": {"channel": "GaN", "host": "Mg", "guest": "Ti", "share": 0.4, "nitrogen": 0}, "what": "band alignment of amorphous Mg₀.₆Ti₀.₄O₁.₄ on GaN(0001)", "method": "The line-up is the mean of 10 stacks in r²SCAN, and the insulator's edges are the median of 6 vibrating cells in dielectric-dependent PBE0. All were quenched with the learned potential PET-MAD. The channel's edges are HSE06's, with spin–orbit coupling. The code is our DFT code, but for the channel's lattice and spin–orbit shift and the permittivity, which are VASP's. The interfaces are abrupt, with no interlayer. A stack has a gap if r²SCAN gives it over 0.3 eV at its one k-point. The others are averaged in, and the barriers are unsound if they are the majority. The optical permittivity is from r²SCAN in VASP.", "check_against_measurements": {"summary": "Barriers for holes were compared with 18 photoemission values from three groups, mostly of simple oxides on GaN. A change of insulator within one group's values was 0.63 eV off, against 1.03 eV for predicting no change, but among the metal oxides alone it was hardly better than predicting no change. Barriers for electrons failed the same check (1.6 eV off, no better than no change), and oxynitrides, the interface's own dipole and the other properties are unchecked.", "properties": {"barrier for holes": {"bar": "missed, with an error in a change of 0.63 eV, where 0.5 was allowed and predicting no change gives 1.03", "least_change_taken_as_resolved": "0.65 eV"}}, "failed": {"barrier for electrons": "an error in a change of 1.63 eV, against a bar of 0.50 and 1.60 for predicting no change"}}, "known_limit": "Against 12 measured cases on GaN and SiC, ten of this method's conduction edges were within about 0.8 eV, as often high as low. MgO's was about 3 eV too low, and that of an oxide of Al and Ti 1.5 eV too high. So a change in the barrier for electrons between insulators was no better than predicting none.", "caveats": ["By our own rule, a cell is partly crystallised if its cations' strongest Bragg peak is over half a perfect crystal's. Glassy ones have 0.15 to 0.4 of it, and some lie between.", "The hybrid's gaps of these glasses can miss those of real films by about 2 eV either way. Silica's is 9.9 eV against a measured 8.9 (Afanas'ev and Stesmans, 2000), and MgO's barriers on GaN are 2.3 eV for holes and 0.1 for electrons, against a measured 1.2 and 2.8 (Supardan and colleagues, 2019)."], "why_null": "On GaN, this method put the conduction edge about 3 eV too low for MgO, and 1.5 eV too high for an oxide of Al and Ti, so it gives no barrier for electrons for insulators like those.", "against_photoemission": "This very pair wasn't compared. In the check's MgO on GaN, the insulator's conduction edge over the channel's valence edge is 2.91 eV below one group's measured value, and the barrier for holes is 1.12 eV above one group's measured value. This design may miss by another amount.", "percent_of_stacks_with_a_gap": 100.0, "channel_gap_ev": 3.154, "values": {"electron_barrier_ev": null, "hole_barrier_ev": 1.359, "insulator_gap_ev": 5.85, "density_g_cm3": 3.265, "optical_permittivity": 3.624}, "standard_errors_of_sampling": {"electron_barrier_ev": null, "hole_barrier_ev": 0.111, "insulator_gap_ev": 0.092, "density_g_cm3": 0.037, "optical_permittivity": 0.035}, "partly_crystallised_but_counted_with_the_rest": {"stacks": "0 of 10", "cells_of_the_glass": "0 of 6"}, "definitions": "The barrier for holes is the channel's valence edge less the insulator's, and that for electrons is the insulator's conduction edge less the channel's. By our own rule, the glass's valence edge passes over one filled level for every 20 anions, which in oxides usually puts it 0.2 to 0.7 eV under the highest, and with nitrogen can put it further. Its conduction edge passes over up to as many empty levels that are spread over fewer than ten atoms.", "run_times": ["r²SCAN and HSE06 on the channel's crystal in our DFT code (4 atoms): 11 s on 16 vCPUs (Intel Xeon).", "melt, quench and vibrations of the glass with PET-MAD, 6 runs (120 atoms): 4,976 to 8,808 s each on 4 vCPUs (AMD EPYC).", "r²SCAN relaxation of the glass in our DFT code, 6 runs (120 atoms): 245 to 860 s each on 16 vCPUs (AMD EPYC, Intel Xeon).", "levels of the glass in our DFT code, once with HSE06 and twice with dielectric-dependent PBE0, 6 runs (120 atoms): 356 to 1,437 s each on 16 vCPUs (AMD EPYC, Intel Xeon).", "melt and quench of the insulator on the channel with PET-MAD, 10 runs (297 atoms): 1,451 to 3,775 s each on 16 vCPUs (AMD EPYC).", "r²SCAN relaxation of the stack in our DFT code, 10 runs (387 atoms): 356 to 854 s each on 16 vCPUs (Intel Xeon)."]}